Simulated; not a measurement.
{"formula": "Ca2SbBr", "space_group": "C2/c", "property": "orbital make-up of the electronic states", "method": {"name": "r²SCAN+rVV10, with Löwdin's projections of the states", "program": "our DFT code", "known_error": "In our tests on 61 crystals, our DFT code and VASP agreed within 0.05 eV on a centre and 1 point on a share nine times in ten, but another choice of orbitals often changes a share by 10 to 60% of itself, and typically moves a centre by 0.1 eV, or by 0.3 for an early metal's d and 0.7 for a metal's p."}, "notes": ["Our DFT code projects the states on free atoms' orbitals, made orthogonal by Löwdin's method, and our own script averages over energy, so counts and shares are approximate.", "A shell's centre is the mean energy of the middle 80% of its filled states, over all its element's atoms, and its marks are the means around their 10% and 90% points. Its count includes its share of the bonds, so a formally empty shell has one too.", "Energies are from the valence-band top, and states are counted down to −17 eV. A shell may have gaps between its marks, so its centre is a mean and needn't be a level. Weight in a distant band can pull a mark far out, and the centre too.", "The shares of the highest filled and the lowest empty state are means over any states that are degenerate with them. Those within 0.3 eV can differ, since a flatter band nearby can outweigh that state.", "The rest of the states lies in shells that aren't named, such as most elements' outer s, or in no orbital, as between the atoms. Most metals' empty p shells aren't projected on, so their neighbours' counts and shares take in part of that weight.", "The empty d shell of Ca is projected on for the shares, and not for the counts.", "The d shell of Ca is wide enough to take in part of the neighbours' states, so its weight in the filled states can be too high.", "These states are calculated without spin–orbit coupling, which would split Br 4p and Sb 5p.", "The remaining notes are on the crystal's structure and ground state.", "The gap in r²SCAN+rVV10 is typically 20 to 30% too narrow, by our tests."], "values": {"filled_shells": {"Sb 5s": {"electrons_per_atom": 1.8, "centre_eV": -8.16, "lower_mark_eV": -8.5, "upper_mark_eV": -7.5}, "Sb 5p": {"electrons_per_atom": 5.0, "centre_eV": -1.17, "lower_mark_eV": -2.1, "upper_mark_eV": -0.4}, "Br 4p": {"electrons_per_atom": 5.7, "centre_eV": -4.88, "lower_mark_eV": -5.4, "upper_mark_eV": -4.4}}, "shares_within_0.3_eV_of_the_valence_band_top_percent": {"Sb 5p": 70, "Ca 3d": 25, "Br 4p": 2, "the rest": 3}, "shares_within_0.3_eV_of_the_conduction_band_bottom_percent": {"Ca 3d": 90, "Sb 5p": 1, "Br 4p": 1, "the rest": 8}, "shares_of_the_highest_filled_state_percent": {"Sb 5p": 72, "Ca 3d": 23, "Br 4p": 3, "the rest": 2}, "shares_of_the_lowest_empty_state_percent": {"Ca 3d": 92, "the rest": 8}}, "structure": {"cell": {"a": 8.818, "b": 17.66, "c": 7.719, "beta": 124.3}, "sites": [["Ca", "8f", 0.2402, 0.0618, 0.2291], ["Ca", "8f", 0.2423, 0.1872, 0.7703], ["Sb", "4e", 0, 0.6824, 0.25], ["Sb", "4e", 0, 0.9425, 0.25], ["Br", "4e", 0, 0.1949, 0.25], ["Br", "4e", 0, 0.4304, 0.25]], "relaxed_in": "r²SCAN+rVV10", "starting_structure": "a calculated one from the Alexandria database"}, "ground_state": {"method": "r²SCAN+rVV10", "program": "our DFT code", "energy_above_hull_meV_per_atom": 30, "magnetic_order": "none"}, "run_times": {"this_property": ["Our DFT code, r²SCAN+rVV10 single point with density of states, 2 runs (16 atoms, 4×4×4 k-mesh, 9×9×9 k-mesh for the density of states): 46 s to 2.5 min each on 16 vCPUs.", "Of these, the runs added for the analysis of the shells (methods run: r²SCAN+rVV10) used 12 vCPU-minutes.", "Of these, the runs added for the analysis of the band edges (methods run: r²SCAN+rVV10) used 39 vCPU-minutes.", "A calculation may also rest on runs that weren't added for it."]}}